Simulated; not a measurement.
{"formula": "HgAlTeBr", "space_group": "P3m1", "property": "band gap", "method": {"name": "HSE06, without phonons or spin–orbit coupling, but for the values that name the coupling", "program": "dft", "known_error": "In our tests on 150 semiconductors to which it gave 1 to 4 eV, HSE06 missed the measured gap by 0.3 eV on average, and was up to about 1 eV too narrow in ionic ones."}, "notes": ["The change that spin–orbit coupling makes to the gap is from HSE06 made self-consistent with it."], "values": {"band_gap_eV": 2.69, "gap_type": "indirect", "valence_top_at": "H", "conduction_bottom_at": "M", "least_direct_gap_eV": 2.9, "least_direct_gap_at": "M", "band_gap_with_spin_orbit_eV": 2.68, "least_direct_gap_with_spin_orbit_eV": 2.88}, "structure": {"cell": {"a": 4.054, "c": 9.427}, "sites": [["Hg", "1a", 0, 0, 0], ["Al", "1b", "1/3", "2/3", 0.4596], ["Te", "1c", "2/3", "1/3", 0.3284], ["Br", "1b", "1/3", "2/3", 0.6984]], "relaxed_in": "r²SCAN+rVV10", "starting_structure": "a calculated one from the Alexandria database"}, "ground_state": {"method": "r²SCAN+rVV10", "program": "dft", "energy_above_hull_meV_per_atom": 84, "band_gap_eV": 2.5, "band_gap_with_spin_orbit_eV": 2.49, "magnetic_order": "none"}, "notes_on_the_results": {"notes": ["The remaining notes are on the crystal's structure and ground state.", "The crystal's relaxation began in space group Cm with 4 atoms in the primitive cell, and ended within 0.03 Å of the higher symmetry of space group P3m1."]}, "run_times": {"this_property": ["HSE06 single point with band energies, 2 runs (4 atoms): 10 s (30 k-points, bands at 2 k-points) and 27 s (72 k-points, bands at 4 k-points) on 16 vCPUs (Intel Xeon).", "HSE06+SOC single point with band energies (4 atoms, 30 k-points, bands at 2 k-points): 70 s on 16 vCPUs (Intel Xeon).", "Together these used 29 vCPU-minutes."]}}